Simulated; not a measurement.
{"formula": "AgZnAsS3", "space_group": "Cc", "property": "phonon spectrum", "method": {"name": "harmonic phonons by finite displacements in r²SCAN", "program": "The DFT code for the forces and phonopy 4.13 for the dynamical matrices, with our own scripts for the force constants, their interpolation and the sums", "known_error": "In our tests of r²SCAN on insulators without moments, the highest optical frequency at Γ, without any longitudinal shift, was typically 1.3% from the measured one (91 crystals) and the entropy at 298 K 1.2% (62), with nine in ten within about 6 and 4%, but one soft polar mode was 30% too low. Those tests had phonopy's usual interpolation, and not this one, which hasn't been tested against measurement. It's least sure for the softest sound waves, which it can make too stiff or too soft, and so for the displacements, above all in layers, chains or molecules."}, "notes": ["The force constants are from frozen waves at 6 distinct wavevectors, on a superlattice that is at least 12 Å across.", "The LO–TO splitting is from Born charges and ε∞ found by perturbation theory with r²SCAN.", "The optical frequencies at Γ are without the shift of the longitudinal modes.", "The sums over the modes are given whether or not the crystal survives to each temperature, and leave out anharmonicity and thermal expansion.", "An instability between the calculated wavevectors could be missed, as could a weak one to a uniform strain.", "The Debye temperature is that of a Debye spectrum with the same mean frequency, and can lie far from the usual one, which rests on the sound waves.", "Wavevectors q are in the reciprocal axes of the conventional cell. After ≡ comes the shortest equivalent one.", "The remaining notes are on the crystal's structure and ground state.", "r²SCAN puts Cu's and Ag's filled d levels too high, so such a compound's gap is typically 0.6 to 1.1 eV too narrow, and can close."], "structure": {"cell": {"a": 6.578, "b": 11.089, "c": 7.619, "beta": 115.04}, "sites": [["Ag", "4a", 0, 0.0425, 0], ["Zn", "4a", 0.0293, 0.2865, 0.5298], ["As", "4a", 0.4974, 0.1364, 0.5012], ["S", "4a", 0.379, 0.3708, 0.1547], ["S", "4a", 0.423, 0.2706, 0.7038], ["S", "4a", 0.4261, 0.0338, 0.1248]], "relaxed_in": "r²SCAN", "starting_structure": "a calculated one from the Alexandria database"}, "values": {"has_imaginary_modes": false, "highest_frequency_cm-1": 392, "optical_frequencies_at_gamma_cm-1": [36, 37, 49, 57, 71, 76, 84, 87, 106, 115, 122, 136, 138, 147, 157, 190, 191, 216, 218, 222, 233, 260, 266, 275, 279, 299, 304, 304, 321, 336, 338, 372, 383], "highest_longitudinal_frequency_at_gamma_cm-1": 392, "frequencies_at_zone_boundary_cm-1": {"q = (0, 0, 1/2)": [30, 30, 37, 37, 51, 51, 73, 73, 82, 82, 96, 96, 117, 117, 133, 133, 154, 154, 193, 193, 218, 218, 224, 224, 266, 266, 276, 276, 303, 303, 320, 320, 339, 339, 381, 381], "q = (1, 0, 0) ≡ (0, 1, 0)": [31, 34, 44, 47, 57, 57, 66, 76, 82, 83, 100, 100, 111, 128, 129, 135, 144, 155, 191, 196, 201, 215, 233, 233, 260, 274, 282, 286, 293, 295, 315, 323, 341, 347, 372, 387], "q = (1/2, 1/2, 0)": [34, 39, 47, 53, 54, 60, 69, 76, 87, 89, 100, 109, 116, 120, 126, 134, 139, 153, 183, 198, 209, 218, 224, 234, 263, 275, 280, 288, 294, 300, 312, 321, 338, 351, 372, 386], "q = (1/2, 1/2, 1/2)": [35, 39, 49, 52, 54, 58, 65, 79, 84, 91, 101, 105, 113, 116, 126, 128, 149, 157, 189, 193, 211, 221, 224, 234, 266, 270, 277, 284, 296, 298, 312, 323, 341, 350, 378, 380], "q = (1, 0, 1/2) ≡ (0, 1, 1/2)": [39, 39, 51, 51, 58, 58, 75, 75, 90, 90, 105, 105, 115, 115, 128, 128, 149, 149, 192, 192, 208, 208, 233, 233, 267, 267, 286, 286, 297, 297, 315, 315, 342, 342, 380, 380]}, "dispersion_cm-1": {"(ζ, 0, 0)": {"ζ = 0": [0, 0, 0, 36, 37, 49, 57, 71, 76, 84, 87, 106, 117, 122, 136, 138, 147, 157, 190, 196, 216, 218, 226, 233, 266, 270, 279, 285, 299, 304, 305, 321, 338, 354, 373, 383], "ζ = 1/2*": [32, 39, 46, 51, 55, 57, 70, 77, 88, 89, 99, 108, 118, 119, 126, 132, 141, 154, 185, 198, 212, 214, 230, 230, 265, 269, 282, 283, 299, 300, 316, 317, 338, 351, 371, 385], "ζ = 1": [31, 34, 44, 47, 57, 57, 66, 76, 82, 83, 100, 100, 111, 128, 129, 135, 144, 155, 191, 196, 201, 215, 233, 233, 260, 274, 282, 286, 293, 295, 315, 323, 341, 347, 372, 387]}, "(0, ζ, 0)": {"ζ = 0": [0, 0, 0, 37, 37, 50, 57, 72, 76, 84, 87, 108, 115, 124, 137, 138, 150, 157, 190, 191, 218, 219, 222, 238, 260, 275, 276, 288, 299, 304, 305, 324, 336, 345, 372, 392], "ζ = 1/2*": [25, 34, 38, 47, 53, 55, 59, 69, 77, 84, 90, 103, 114, 126, 131, 138, 144, 159, 189, 195, 209, 218, 228, 233, 261, 273, 282, 290, 293, 294, 312, 324, 339, 345, 372, 390], "ζ = 1": [31, 34, 44, 47, 57, 57, 66, 76, 82, 83, 100, 100, 111, 128, 129, 135, 144, 155, 191, 196, 201, 215, 233, 233, 260, 274, 282, 286, 293, 295, 315, 323, 341, 347, 372, 387]}, "(0, 0, ζ)": {"ζ = 0": [0, 0, 0, 36, 38, 49, 57, 71, 77, 84, 87, 106, 121, 122, 136, 139, 147, 157, 190, 191, 216, 219, 222, 233, 260, 266, 279, 282, 299, 304, 318, 321, 338, 342, 377, 383], "ζ = 1/4*": [21, 22, 35, 39, 43, 49, 65, 72, 78, 84, 85, 101, 120, 123, 134, 135, 149, 157, 191, 192, 216, 219, 223, 229, 261, 268, 276, 280, 301, 304, 318, 321, 338, 341, 378, 382], "ζ = 1/2": [30, 30, 37, 37, 51, 51, 73, 73, 82, 82, 96, 96, 117, 117, 133, 133, 154, 154, 193, 193, 218, 218, 224, 224, 266, 266, 276, 276, 303, 303, 320, 320, 339, 339, 381, 381]}}, "density_of_states": {"bin_width_cm-1": 20, "percent_of_modes": [0, 6, 11, 6, 8, 7, 7, 5, 0, 6, 5, 6, 0, 8, 8, 5, 4, 3, 3, 3]}, "mean_frequency_cm-1": 184, "mean_frequency_by_element_cm-1": {"Ag": 66, "Zn": 138, "As": 168, "S": 244}, "debye_temperature_of_the_mean_frequency_K": 353, "widest_gap_cm-1": 23, "branch_groups": [{"branches": 18, "range_cm-1": [0, 160], "kinetic_energy_percent": {"Ag": 31, "Zn": 25, "As": 23, "S": 20}}, {"branches": 6, "range_cm-1": [183, 238], "kinetic_energy_percent": {"S": 78, "Zn": 10}}, {"branches": 10, "range_cm-1": [260, 354], "kinetic_energy_percent": {"S": 81, "As": 11}}, {"branches": 2, "range_cm-1": [371, 392], "kinetic_energy_percent": {"S": 80, "As": 19}}], "zero_point_energy_meV_per_atom": 34.2, "vibrational_free_energy_meV_per_atom": {"50 K": 33, "100 K": 28, "200 K": 8, "298 K": -23, "600 K": -160, "1000 K": -400}, "vibrational_entropy_J_per_K_mol_atoms": {"50 K": 5.4, "100 K": 13.2, "200 K": 25.7, "298 K": 34.5, "600 K": 51.2, "1000 K": 63.8}, "isochoric_heat_capacity_J_per_K_mol_atoms": {"50 K": 8.0, "100 K": 14.7, "200 K": 21.0, "298 K": 22.9, "600 K": 24.4, "1000 K": 24.7}, "isochoric_specific_heat_at_298_K_J_per_g_K": 0.4, "mean_on_site_force_constant_N_per_m": {"Ag": 41, "Zn": 95, "As": 171, "S": 128}, "rms_displacement_along_one_axis_at_298_K_Å": {"Ag": 0.172, "Zn": 0.116, "As": 0.104, "S": 0.109}, "rms_displacement_along_one_axis_at_0_K_Å": {"Ag": 0.055, "Zn": 0.05, "As": 0.044, "S": 0.054}, "rms_displacement_by_axis_at_298_K_Å": {"Ag": {"a": 0.145, "b": 0.175, "c": 0.19}, "Zn": {"a": 0.113, "b": 0.116, "c": 0.118}, "As": {"a": 0.11, "b": 0.099, "c": 0.098}, "S": {"a": 0.103, "b": 0.104, "c": 0.112}}}, "ground_state": {"method": "r²SCAN", "program": "dft", "energy_above_hull_meV_per_atom": 35, "magnetic_order": "none"}, "notes_on_the_results": {"notes": ["For the interpolation, each force constant, apart from the dipoles' part, which is summed by Ewald's method, is shared among its pair's periodic images, with weights that fall as the seventh power of their distance, and the shares are then adjusted to meet Born and Huang's conditions of rotational invariance and zero stress. That leaves the modes at the superlattice's own wavevectors as they were calculated.", "The zone's boundary is listed only where a wave doubles the cell. The softest mode there has 72% of its kinetic energy on Ag and 11% on S. Ag moves furthest.", "The dispersion's lines are in the reciprocal axes of the conventional cell, and run from Γ up to the wave that doubles the primitive cell. A point with * is interpolated, which is least sure for the lowest branches, and can make a real mode imaginary, or an imaginary one real. At ζ = 0 the longitudinal modes have their shift for that direction."]}, "run_times": {"this_property": ["r²SCAN single point (12 atoms, 128 k-points): 41 s on 4 vCPUs (Intel Xeon).", "r²SCAN single point, 162 runs: from 8 s (12 atoms, 128 k-points) to 2.5 min (24 atoms, 64 k-points) on 16 vCPUs, summing to 1.7 h.", "r²SCAN DFPT permittivity and Born charges with their ground state (12 atoms, 63 k-points, further k-points of its own for the field's response): 30 s on 16 vCPUs (AMD EPYC).", "phonopy, phonon spectrum and thermal properties from given force constants (12 atoms): 7 s on 4 vCPUs (Intel Xeon).", "phonopy, phonon spectrum and thermal properties from given force constants (12 atoms): 23 s on 1 vCPU (Intel Xeon).", "phonopy, phonon density of states from given force constants (12 atoms): 7 s on 1 vCPU (Intel Xeon).", "phonopy, phonon dispersion from given force constants (12 atoms): 1 s on 1 vCPU (Intel Xeon).", "Together these used 28 vCPU-hours."]}}